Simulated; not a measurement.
{"formula": "CuAu4Zn2Ge", "space_group": "R-3m", "property": "Mössbauer parameters", "of": {"nucleus": "197Au"}, "method": {"name": "r²SCAN", "program": "dft", "known_error": "Those of linear gold(I) were 11 to 38% too small, and those of square-planar gold(III) up to 1.9 mm/s off, most of all where the measured one is near zero."}, "notes": ["Spin–orbit coupling is left out, which can move the gradients at and beside Au. In our tests it moved some heavy elements' by next to nothing, and Bi's in Bi₂Se₃ by over half."], "caution": "Some of these results are doubtful; see the notes after them.", "structure": {"cell": {"a": 4.411, "c": 22.857}, "sites": [["Cu", "3a", 0, 0, 0], ["Au", "6c", 0, 0, 0.1196], ["Au", "6c", 0, 0, 0.3737], ["Zn", "6c", 0, 0, 0.2573], ["Ge", "3b", 0, 0, 0.5]], "relaxed_in": "r²SCAN", "starting_structure": "a calculated one from the Alexandria database"}, "values": {"sites": {"Au1": {"isomer_shift_mm_per_s": null, "quadrupole_splitting_mm_per_s": -0.23, "Vzz_1e21_V_per_m2": -2.13, "asymmetry": 0, "Vzz_axis": "along c (towards a neighbouring Cu)"}, "Au2": {"isomer_shift_mm_per_s": null, "quadrupole_splitting_mm_per_s": 0.54, "Vzz_1e21_V_per_m2": 5.08, "asymmetry": 0, "Vzz_axis": "along c (along its bonds to Ge and Zn)"}}}, "ground_state": {"method": "r²SCAN", "program": "dft", "energy_above_hull_meV_per_atom": 104, "magnetic_order": "none"}, "notes_on_the_results": {"notes": ["The parameters are for atoms at rest. Velocities are for the γ ray of 77.3 keV. The splitting has the sign of eQVzz, for the ground level's tabulated quadrupole moment Q of +547 mb (Stone, IAEA, INDC(NDS)-0833, 2021). A site's number counts its element's sites in the structure's order.", "At Au1 the isomer shift comes out as +2.22 mm/s.", "At Au1, a coarser mesh of k-points changes the quadrupole splitting by 0.02 mm/s.", "At Au2 the isomer shift comes out as +1.65 mm/s.", "At Au2, a coarser mesh of k-points changes the quadrupole splitting by 0.04 mm/s.", "By Löwdin's projections in the DFT code, Au1's d orbitals hold 9.71 electrons, and dxy + dx²−y² − (dxz + dyz)/2 − dz² is −0.04, with z along the axis of Vzz; Au2's d orbitals hold 9.77 electrons, and dxy + dx²−y² − (dxz + dyz)/2 − dz² is +0.02, with z along the axis of Vzz. These counts move charge from anions to cations, so they compare only between sites with like neighbours, and to about 0.03 electron. A positive imbalance makes Vzz more positive, but uneven p orbitals, which aren't counted, often outweigh it.", "The isomer shift is against a source in Pt, from the density at the nucleus by a straight line that is fitted to the measured shifts of 12 sites. It misses those by nearly a fifth of their range, so the shift isn't given as a value."]}, "run_times": {"this_property": ["r²SCAN single point with electric field gradients (8 atoms, 4,000 k-points): 2.4 min on 4 vCPUs (Intel Xeon).", "r²SCAN single point with electric field gradients on a coarser k-mesh as a check (8 atoms, 1,728 k-points): 59 s on 4 vCPUs (Intel Xeon).", "r²SCAN single point (8 atoms, 864 k-points): 62 s on 4 vCPUs (Intel Xeon).", "Together these used 18 vCPU-minutes."]}}